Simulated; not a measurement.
{"series": "A film of tetragonal (P4mm) BaTiO₃ (001), ending in TiO₂, at the polar bulk's lattice, between SrO-ended SrRuO₃(001) electrodes", "what_changes": "the film's thickness", "about": "These values are gathered from the members' own records, and the series may have further members that aren't given here. A pair of members is compared in the methods that have both. The methods disagree on it if two put it in opposite orders, each by more than any stated margin, and it's otherwise too close to tell if one is within that margin. Signs are counted likewise. A percentage is null where the mean size is within the margin. Agreement between methods doesn't show that they're right.", "quantities": [{"quantity": "the upward polarisation in the film's middle, as a share of the bulk's at the same strain, after relaxing from the upward state", "methods_and_checks": ["Each is a shorted, periodic stack at 0 K, relaxed in r²SCAN+rVV10 in VASP from one domain, with interfaces that the learned potential PET-MAD proposed. The other methods are single points on that structure. The electrodes are strained onto the film, by amounts and in cells that can differ between members. An alloy is one ordered arrangement. A stack with an electrode of pure Fe, Co or Ni has collinear spin, and any other has no spin, even if it's magnetic. The barriers' changes on switching also miss our mark. Eight are a mean of 0.7 eV (130%) from measured ones, which is worse than guessing no change. SrRuO₃'s screening length on BaTiO₃ is 2.1 and 3.4 times two measured ones. An electrode twice as thick moved two stacks' changes by 0.05 eV (14 and 10%). Faces of nearly the same energy can have very different barriers, and the search can miss a lower one. Between HfO₂, Hf₀.₅Zr₀.₅O₂ and ZrO₂ on one electrode, beyond the usual shift between those films, 30% of the barriers differed by over 0.25 eV (14% of their mean), and the worst by 2.5 eV, which can reverse the change on switching. So such a difference may come from the face that was found, and not from the film or electrode."], "members": [{"member": "9 cation planes", "note": "Polarised upwards: Its middle lost most of its polarisation across the film. It has doubts on spin and its thinness.", "r²SCAN+rVV10": 0.07}, {"member": "13 cation planes", "note": "It has doubts on spin and a band edge that may pin a lower method.", "r²SCAN+rVV10": 0.48}, {"member": "17 cation planes", "note": "It has doubts on spin and a band edge that may pin a lower method.", "r²SCAN+rVV10": 0.62}, {"member": "21 cation planes", "note": "It has doubts on spin and a band edge that may pin a lower method.", "r²SCAN+rVV10": 0.73}, {"member": "25 cation planes", "note": "It has doubts on spin and carriers that may spill into the film in r²SCAN+rVV10.", "r²SCAN+rVV10": 0.78}]}, {"quantity": "the electron barrier at the top electrode, with the polarisation pointing towards it, with HSE06's band edges, in eV", "methods_and_checks": ["Each is a shorted, periodic stack at 0 K, relaxed in r²SCAN+rVV10 in VASP from one domain, with interfaces that the learned potential PET-MAD proposed. The other methods are single points on that structure. The electrodes are strained onto the film, by amounts and in cells that can differ between members. An alloy is one ordered arrangement. A stack with an electrode of pure Fe, Co or Ni has collinear spin, and any other has no spin, even if it's magnetic. A barrier is the distance from the Fermi level to the film's band edge, extrapolated to its outermost cations along the straight line of the electrostatic potential at its middle's atoms, whose slope is the field. In a polar (001) fluorite that line is fitted with a tail from each face, which falls to 31% a plane, so its field is the one that the middle would have without the faces' distortions. The values with HSE06's edges are r²SCAN+rVV10's, moved by HSE06's shift of the edge in the film's bulk, so for one bulk their changes are r²SCAN+rVV10's own. These ideal interfaces miss our marks against measured ones, which are rough, oxidised and full of defects. Our 52 barriers with HSE06's edges are a mean of 0.6 eV (28%) off, counting three that we couldn't calculate as wholly wrong, and their changes between electrodes 0.47 eV (94%), with 71% of signs right. In GaN the Fermi level always came out too near the valence band, by up to 1.2 eV. In our own tests, HSE06 in the whole stack differed from its edges alone by a mean of 0.15 eV, and by up to 0.7 (25%). An electrode twice as thick moved two stacks' barriers by up to 0.07 eV (3%), and Quantum ESPRESSO matched VASP's PBEsol barriers to a mean of 0.01 eV (under 1%). Faces of nearly the same energy can have very different barriers, and the search can miss a lower one. Between HfO₂, Hf₀.₅Zr₀.₅O₂ and ZrO₂ on one electrode, beyond the usual shift between those films, 30% of the barriers differed by over 0.25 eV (14% of their mean), and the worst by 2.5 eV, which can reverse the change on switching. So such a difference may come from the face that was found, and not from the film or electrode."], "members": [{"member": "13 cation planes", "note": "It has doubts on spin and a band edge that may pin a lower method.", "HSE06's edges on r²SCAN+rVV10's line-up": 0.87}, {"member": "17 cation planes", "note": "It has doubts on spin and a band edge that may pin a lower method.", "HSE06's edges on r²SCAN+rVV10's line-up": 0.78}, {"member": "21 cation planes", "note": "It has doubts on spin and a band edge that may pin a lower method.", "HSE06's edges on r²SCAN+rVV10's line-up": 0.71}, {"member": "25 cation planes", "note": "It has doubts on spin and carriers that may spill into the film in r²SCAN+rVV10.", "HSE06's edges on r²SCAN+rVV10's line-up": 0.65}]}, {"quantity": "the electron barrier at the top electrode, with the polarisation pointing towards it, in eV", "methods_and_checks": ["Each is a shorted, periodic stack at 0 K, relaxed in r²SCAN+rVV10 in VASP from one domain, with interfaces that the learned potential PET-MAD proposed. The other methods are single points on that structure. The electrodes are strained onto the film, by amounts and in cells that can differ between members. An alloy is one ordered arrangement. A stack with an electrode of pure Fe, Co or Ni has collinear spin, and any other has no spin, even if it's magnetic. A barrier is the distance from the Fermi level to the film's band edge, extrapolated to its outermost cations along the straight line of the electrostatic potential at its middle's atoms, whose slope is the field. In a polar (001) fluorite that line is fitted with a tail from each face, which falls to 31% a plane, so its field is the one that the middle would have without the faces' distortions. These ideal interfaces miss our marks against measured ones, which are rough, oxidised and full of defects. Our 52 barriers with HSE06's edges are a mean of 0.6 eV (28%) off, counting three that we couldn't calculate as wholly wrong, and their changes between electrodes 0.47 eV (94%), with 71% of signs right. In GaN the Fermi level always came out too near the valence band, by up to 1.2 eV. In our own tests, HSE06 in the whole stack differed from its edges alone by a mean of 0.15 eV, and by up to 0.7 (25%). An electrode twice as thick moved two stacks' barriers by up to 0.07 eV (3%), and Quantum ESPRESSO matched VASP's PBEsol barriers to a mean of 0.01 eV (under 1%). Faces of nearly the same energy can have very different barriers, and the search can miss a lower one. Between HfO₂, Hf₀.₅Zr₀.₅O₂ and ZrO₂ on one electrode, beyond the usual shift between those films, 30% of the barriers differed by over 0.25 eV (14% of their mean), and the worst by 2.5 eV, which can reverse the change on switching. So such a difference may come from the face that was found, and not from the film or electrode."], "members": [{"member": "13 cation planes", "note": "It has doubts on spin and a band edge that may pin a lower method.", "r²SCAN+rVV10": 0.48, "PBEsol": 0.26, "LDA": 0.23, "RPBE": 0.32, "TASK": 0.62}, {"member": "17 cation planes", "note": "It has doubts on spin and a band edge that may pin a lower method.", "r²SCAN+rVV10": 0.39, "PBEsol": 0.18, "LDA": 0.14, "RPBE": 0.23, "TASK": 0.52}, {"member": "21 cation planes", "note": "It has doubts on spin and a band edge that may pin a lower method.", "r²SCAN+rVV10": 0.32, "PBEsol": 0.12, "LDA": 0.08, "RPBE": 0.17, "TASK": 0.44}, {"member": "25 cation planes", "note": "It has doubts on spin and carriers that may spill into the film in r²SCAN+rVV10.", "r²SCAN+rVV10": 0.25, "PBEsol": 0.06, "LDA": 0.03, "RPBE": 0.11, "TASK": 0.37}], "agreement": {"margin": 0.05, "all methods": {"on_each_member's_sign": {"agree": 3, "disagree": 0, "too_close_to_tell": 1}, "on_each_pair's_order": {"agree": 5, "disagree": 0, "too_close_to_tell": 1}}, "PBEsol against r²SCAN+rVV10": {"on_each_member's_sign": {"agree": 4, "disagree": 0}, "on_each_pair's_order": {"agree": 6, "disagree": 0}, "mean_difference": -0.205, "mean_absolute_difference_as_percent_of_the_mean_size": 56.9, "mean_absolute_difference_in_changes_between_members_as_percent_of_their_mean_size": 13.2}, "LDA against r²SCAN+rVV10": {"on_each_member's_sign": {"agree": 3, "disagree": 0, "too_close_to_tell": 1}, "on_each_pair's_order": {"agree": 5, "disagree": 0, "too_close_to_tell": 1}, "mean_difference": -0.24, "mean_absolute_difference_as_percent_of_the_mean_size": 66.7, "mean_absolute_difference_in_changes_between_members_as_percent_of_their_mean_size": 13.2}, "RPBE against r²SCAN+rVV10": {"on_each_member's_sign": {"agree": 4, "disagree": 0}, "on_each_pair's_order": {"agree": 6, "disagree": 0}, "mean_difference": -0.152, "mean_absolute_difference_as_percent_of_the_mean_size": 42.4, "mean_absolute_difference_in_changes_between_members_as_percent_of_their_mean_size": 9.2}, "TASK against r²SCAN+rVV10": {"on_each_member's_sign": {"agree": 4, "disagree": 0}, "on_each_pair's_order": {"agree": 6, "disagree": 0}, "mean_difference": 0.128, "mean_absolute_difference_as_percent_of_the_mean_size": 35.4, "mean_absolute_difference_in_changes_between_members_as_percent_of_their_mean_size": 9.2}}}, {"quantity": "the electron barrier at the top electrode, with the polarisation pointing away from it, with HSE06's band edges, in eV", "methods_and_checks": ["Each is a shorted, periodic stack at 0 K, relaxed in r²SCAN+rVV10 in VASP from one domain, with interfaces that the learned potential PET-MAD proposed. The other methods are single points on that structure. The electrodes are strained onto the film, by amounts and in cells that can differ between members. An alloy is one ordered arrangement. A stack with an electrode of pure Fe, Co or Ni has collinear spin, and any other has no spin, even if it's magnetic. A barrier is the distance from the Fermi level to the film's band edge, extrapolated to its outermost cations along the straight line of the electrostatic potential at its middle's atoms, whose slope is the field. In a polar (001) fluorite that line is fitted with a tail from each face, which falls to 31% a plane, so its field is the one that the middle would have without the faces' distortions. The values with HSE06's edges are r²SCAN+rVV10's, moved by HSE06's shift of the edge in the film's bulk, so for one bulk their changes are r²SCAN+rVV10's own. These ideal interfaces miss our marks against measured ones, which are rough, oxidised and full of defects. Our 52 barriers with HSE06's edges are a mean of 0.6 eV (28%) off, counting three that we couldn't calculate as wholly wrong, and their changes between electrodes 0.47 eV (94%), with 71% of signs right. In GaN the Fermi level always came out too near the valence band, by up to 1.2 eV. In our own tests, HSE06 in the whole stack differed from its edges alone by a mean of 0.15 eV, and by up to 0.7 (25%). An electrode twice as thick moved two stacks' barriers by up to 0.07 eV (3%), and Quantum ESPRESSO matched VASP's PBEsol barriers to a mean of 0.01 eV (under 1%). Faces of nearly the same energy can have very different barriers, and the search can miss a lower one. Between HfO₂, Hf₀.₅Zr₀.₅O₂ and ZrO₂ on one electrode, beyond the usual shift between those films, 30% of the barriers differed by over 0.25 eV (14% of their mean), and the worst by 2.5 eV, which can reverse the change on switching. So such a difference may come from the face that was found, and not from the film or electrode."], "members": [{"member": "13 cation planes", "note": "It has doubts on spin and a band edge that may pin a lower method.", "HSE06's edges on r²SCAN+rVV10's line-up": 1.41}, {"member": "17 cation planes", "note": "It has doubts on spin and a band edge that may pin a lower method.", "HSE06's edges on r²SCAN+rVV10's line-up": 1.49}, {"member": "21 cation planes", "note": "It has doubts on spin and a band edge that may pin a lower method.", "HSE06's edges on r²SCAN+rVV10's line-up": 1.57}, {"member": "25 cation planes", "note": "It has doubts on spin and carriers that may spill into the film in r²SCAN+rVV10.", "HSE06's edges on r²SCAN+rVV10's line-up": 1.55}]}, {"quantity": "the electron barrier at the top electrode, with the polarisation pointing away from it, in eV", "methods_and_checks": ["Each is a shorted, periodic stack at 0 K, relaxed in r²SCAN+rVV10 in VASP from one domain, with interfaces that the learned potential PET-MAD proposed. The other methods are single points on that structure. The electrodes are strained onto the film, by amounts and in cells that can differ between members. An alloy is one ordered arrangement. A stack with an electrode of pure Fe, Co or Ni has collinear spin, and any other has no spin, even if it's magnetic. A barrier is the distance from the Fermi level to the film's band edge, extrapolated to its outermost cations along the straight line of the electrostatic potential at its middle's atoms, whose slope is the field. In a polar (001) fluorite that line is fitted with a tail from each face, which falls to 31% a plane, so its field is the one that the middle would have without the faces' distortions. These ideal interfaces miss our marks against measured ones, which are rough, oxidised and full of defects. Our 52 barriers with HSE06's edges are a mean of 0.6 eV (28%) off, counting three that we couldn't calculate as wholly wrong, and their changes between electrodes 0.47 eV (94%), with 71% of signs right. In GaN the Fermi level always came out too near the valence band, by up to 1.2 eV. In our own tests, HSE06 in the whole stack differed from its edges alone by a mean of 0.15 eV, and by up to 0.7 (25%). An electrode twice as thick moved two stacks' barriers by up to 0.07 eV (3%), and Quantum ESPRESSO matched VASP's PBEsol barriers to a mean of 0.01 eV (under 1%). Faces of nearly the same energy can have very different barriers, and the search can miss a lower one. Between HfO₂, Hf₀.₅Zr₀.₅O₂ and ZrO₂ on one electrode, beyond the usual shift between those films, 30% of the barriers differed by over 0.25 eV (14% of their mean), and the worst by 2.5 eV, which can reverse the change on switching. So such a difference may come from the face that was found, and not from the film or electrode."], "members": [{"member": "13 cation planes", "note": "It has doubts on spin and a band edge that may pin a lower method.", "r²SCAN+rVV10": 1.02, "PBEsol": 0.76, "LDA": 0.72, "RPBE": 0.82, "TASK": 1.23}, {"member": "17 cation planes", "note": "It has doubts on spin and a band edge that may pin a lower method.", "r²SCAN+rVV10": 1.1, "PBEsol": 0.82, "LDA": 0.78, "RPBE": 0.89, "TASK": 1.31}, {"member": "21 cation planes", "note": "It has doubts on spin and a band edge that may pin a lower method.", "r²SCAN+rVV10": 1.17, "PBEsol": 0.89, "LDA": 0.85, "RPBE": 0.96, "TASK": 1.4}, {"member": "25 cation planes", "note": "It has doubts on spin and carriers that may spill into the film in r²SCAN+rVV10.", "r²SCAN+rVV10": 1.16, "PBEsol": 0.88, "LDA": 0.83, "RPBE": 0.95, "TASK": 1.39}], "agreement": {"margin": 0.05, "all methods": {"on_each_member's_sign": {"agree": 4, "disagree": 0}, "on_each_pair's_order": {"agree": 4, "disagree": 0, "too_close_to_tell": 2}}, "PBEsol against r²SCAN+rVV10": {"on_each_member's_sign": {"agree": 4, "disagree": 0}, "on_each_pair's_order": {"agree": 5, "disagree": 0, "too_close_to_tell": 1}, "mean_difference": -0.275, "mean_absolute_difference_as_percent_of_the_mean_size": 24.7, "mean_absolute_difference_in_changes_between_members_as_percent_of_their_mean_size": 11.8}, "LDA against r²SCAN+rVV10": {"on_each_member's_sign": {"agree": 4, "disagree": 0}, "on_each_pair's_order": {"agree": 4, "disagree": 0, "too_close_to_tell": 2}, "mean_difference": -0.318, "mean_absolute_difference_as_percent_of_the_mean_size": 28.5, "mean_absolute_difference_in_changes_between_members_as_percent_of_their_mean_size": 17.6}, "RPBE against r²SCAN+rVV10": {"on_each_member's_sign": {"agree": 4, "disagree": 0}, "on_each_pair's_order": {"agree": 5, "disagree": 0, "too_close_to_tell": 1}, "mean_difference": -0.208, "mean_absolute_difference_as_percent_of_the_mean_size": 18.7, "mean_absolute_difference_in_changes_between_members_as_percent_of_their_mean_size": 5.9}, "TASK against r²SCAN+rVV10": {"on_each_member's_sign": {"agree": 4, "disagree": 0}, "on_each_pair's_order": {"agree": 5, "disagree": 0, "too_close_to_tell": 1}, "mean_difference": 0.22, "mean_absolute_difference_as_percent_of_the_mean_size": 19.8, "mean_absolute_difference_in_changes_between_members_as_percent_of_their_mean_size": 15.7}}}, {"quantity": "the top electrode's electron barrier with the polarisation pointing away from it, less that with it pointing towards it, in eV", "methods_and_checks": ["Each is a shorted, periodic stack at 0 K, relaxed in r²SCAN+rVV10 in VASP from one domain, with interfaces that the learned potential PET-MAD proposed. The other methods are single points on that structure. The electrodes are strained onto the film, by amounts and in cells that can differ between members. An alloy is one ordered arrangement. A stack with an electrode of pure Fe, Co or Ni has collinear spin, and any other has no spin, even if it's magnetic. A barrier is the distance from the Fermi level to the film's band edge, extrapolated to its outermost cations along the straight line of the electrostatic potential at its middle's atoms, whose slope is the field. In a polar (001) fluorite that line is fitted with a tail from each face, which falls to 31% a plane, so its field is the one that the middle would have without the faces' distortions. A cubic electrode on a perovskite starts from one registry in both polarities, and otherwise each polarity has its own lowest interfaces. A change in their bonding can outweigh the imperfect screening, and reverse the sign. The barriers' changes on switching also miss our mark. Eight are a mean of 0.7 eV (130%) from measured ones, which is worse than guessing no change. SrRuO₃'s screening length on BaTiO₃ is 2.1 and 3.4 times two measured ones. An electrode twice as thick moved two stacks' changes by 0.05 eV (14 and 10%). Faces of nearly the same energy can have very different barriers, and the search can miss a lower one. Between HfO₂, Hf₀.₅Zr₀.₅O₂ and ZrO₂ on one electrode, beyond the usual shift between those films, 30% of the barriers differed by over 0.25 eV (14% of their mean), and the worst by 2.5 eV, which can reverse the change on switching. So such a difference may come from the face that was found, and not from the film or electrode."], "members": [{"member": "13 cation planes", "note": "It has doubts on spin and a band edge that may pin a lower method.", "r²SCAN+rVV10": 0.54, "PBEsol": 0.49, "LDA": 0.49, "RPBE": 0.51, "TASK": 0.61}, {"member": "17 cation planes", "note": "It has doubts on spin and a band edge that may pin a lower method.", "r²SCAN+rVV10": 0.71, "PBEsol": 0.64, "LDA": 0.64, "RPBE": 0.66, "TASK": 0.8}, {"member": "21 cation planes", "note": "It has doubts on spin and a band edge that may pin a lower method.", "r²SCAN+rVV10": 0.86, "PBEsol": 0.77, "LDA": 0.76, "RPBE": 0.79, "TASK": 0.96}, {"member": "25 cation planes", "note": "It has doubts on spin and carriers that may spill into the film in r²SCAN+rVV10.", "r²SCAN+rVV10": 0.91, "PBEsol": 0.81, "LDA": 0.8, "RPBE": 0.84, "TASK": 1.02}], "agreement": {"margin": 0.05, "all methods": {"on_each_member's_sign": {"agree": 4, "disagree": 0}, "on_each_pair's_order": {"agree": 5, "disagree": 0, "too_close_to_tell": 1}}, "PBEsol against r²SCAN+rVV10": {"on_each_member's_sign": {"agree": 4, "disagree": 0}, "on_each_pair's_order": {"agree": 5, "disagree": 0, "too_close_to_tell": 1}, "mean_difference": -0.0775, "mean_absolute_difference_as_percent_of_the_mean_size": 10.3, "mean_absolute_difference_in_changes_between_members_as_percent_of_their_mean_size": 13.5}, "LDA against r²SCAN+rVV10": {"on_each_member's_sign": {"agree": 4, "disagree": 0}, "on_each_pair's_order": {"agree": 5, "disagree": 0, "too_close_to_tell": 1}, "mean_difference": -0.0825, "mean_absolute_difference_as_percent_of_the_mean_size": 10.9, "mean_absolute_difference_in_changes_between_members_as_percent_of_their_mean_size": 16.7}, "RPBE against r²SCAN+rVV10": {"on_each_member's_sign": {"agree": 4, "disagree": 0}, "on_each_pair's_order": {"agree": 5, "disagree": 0, "too_close_to_tell": 1}, "mean_difference": -0.055, "mean_absolute_difference_as_percent_of_the_mean_size": 7.3, "mean_absolute_difference_in_changes_between_members_as_percent_of_their_mean_size": 11.1}, "TASK against r²SCAN+rVV10": {"on_each_member's_sign": {"agree": 4, "disagree": 0}, "on_each_pair's_order": {"agree": 5, "disagree": 0, "too_close_to_tell": 1}, "mean_difference": 0.0925, "mean_absolute_difference_as_percent_of_the_mean_size": 12.3, "mean_absolute_difference_in_changes_between_members_as_percent_of_their_mean_size": 10.3}}}, {"quantity": "the top electrode's effective screening length, in Å", "methods_and_checks": ["Each is a shorted, periodic stack at 0 K, relaxed in r²SCAN+rVV10 in VASP from one domain, with interfaces that the learned potential PET-MAD proposed. The other methods are single points on that structure. The electrodes are strained onto the film, by amounts and in cells that can differ between members. An alloy is one ordered arrangement. A stack with an electrode of pure Fe, Co or Ni has collinear spin, and any other has no spin, even if it's magnetic. A barrier is the distance from the Fermi level to the film's band edge, extrapolated to its outermost cations along the straight line of the electrostatic potential at its middle's atoms, whose slope is the field. In a polar (001) fluorite that line is fitted with a tail from each face, which falls to 31% a plane, so its field is the one that the middle would have without the faces' distortions. The effective screening length is ε₀ times the barrier's change on switching, over the displacement field's. A cubic electrode on a perovskite starts from one registry in both polarities, and otherwise each polarity has its own lowest interfaces. A change in their bonding can outweigh the imperfect screening, and reverse the sign. The barriers' changes on switching also miss our mark. Eight are a mean of 0.7 eV (130%) from measured ones, which is worse than guessing no change. SrRuO₃'s screening length on BaTiO₃ is 2.1 and 3.4 times two measured ones. An electrode twice as thick moved two stacks' changes by 0.05 eV (14 and 10%). Faces of nearly the same energy can have very different barriers, and the search can miss a lower one. Between HfO₂, Hf₀.₅Zr₀.₅O₂ and ZrO₂ on one electrode, beyond the usual shift between those films, 30% of the barriers differed by over 0.25 eV (14% of their mean), and the worst by 2.5 eV, which can reverse the change on switching. So such a difference may come from the face that was found, and not from the film or electrode."], "members": [{"member": "13 cation planes", "note": "It has doubts on spin and a band edge that may pin a lower method.", "r²SCAN+rVV10": 0.156}, {"member": "17 cation planes", "note": "It has doubts on spin and a band edge that may pin a lower method.", "r²SCAN+rVV10": 0.156}, {"member": "21 cation planes", "note": "It has doubts on spin and a band edge that may pin a lower method.", "r²SCAN+rVV10": 0.159}, {"member": "25 cation planes", "note": "It has doubts on spin and carriers that may spill into the film in r²SCAN+rVV10.", "r²SCAN+rVV10": 0.155}]}, {"quantity": "the field along the polarisation, in MV/cm", "methods_and_checks": ["Each is a shorted, periodic stack at 0 K, relaxed in r²SCAN+rVV10 in VASP from one domain, with interfaces that the learned potential PET-MAD proposed. The other methods are single points on that structure. The electrodes are strained onto the film, by amounts and in cells that can differ between members. An alloy is one ordered arrangement. A stack with an electrode of pure Fe, Co or Ni has collinear spin, and any other has no spin, even if it's magnetic. A barrier is the distance from the Fermi level to the film's band edge, extrapolated to its outermost cations along the straight line of the electrostatic potential at its middle's atoms, whose slope is the field. In a polar (001) fluorite that line is fitted with a tail from each face, which falls to 31% a plane, so its field is the one that the middle would have without the faces' distortions. A cubic electrode on a perovskite starts from one registry in both polarities, and otherwise each polarity has its own lowest interfaces. A change in their bonding can outweigh the imperfect screening, and reverse the sign. The barriers' changes on switching also miss our mark. Eight are a mean of 0.7 eV (130%) from measured ones, which is worse than guessing no change. SrRuO₃'s screening length on BaTiO₃ is 2.1 and 3.4 times two measured ones. An electrode twice as thick moved two stacks' changes by 0.05 eV (14 and 10%). Faces of nearly the same energy can have very different barriers, and the search can miss a lower one. Between HfO₂, Hf₀.₅Zr₀.₅O₂ and ZrO₂ on one electrode, beyond the usual shift between those films, 30% of the barriers differed by over 0.25 eV (14% of their mean), and the worst by 2.5 eV, which can reverse the change on switching. So such a difference may come from the face that was found, and not from the film or electrode."], "members": [{"member": "13 cation planes", "note": "It has doubts on spin and a band edge that may pin a lower method.", "r²SCAN+rVV10": -2.26, "PBEsol": -2.04, "LDA": -2.04, "RPBE": -2.1, "TASK": -2.53}, {"member": "17 cation planes", "note": "It has doubts on spin and a band edge that may pin a lower method.", "r²SCAN+rVV10": -2.21, "PBEsol": -1.99, "LDA": -1.98, "RPBE": -2.05, "TASK": -2.48}, {"member": "21 cation planes", "note": "It has doubts on spin and a band edge that may pin a lower method.", "r²SCAN+rVV10": -2.13, "PBEsol": -1.91, "LDA": -1.9, "RPBE": -1.97, "TASK": -2.39}, {"member": "25 cation planes", "note": "It has doubts on spin and carriers that may spill into the film in r²SCAN+rVV10.", "r²SCAN+rVV10": -1.87, "PBEsol": -1.67, "LDA": -1.66, "RPBE": -1.73, "TASK": -2.11}], "agreement": {"margin": 0.3, "all methods": {"on_each_member's_sign": {"agree": 4, "disagree": 0}, "on_each_pair's_order": {"agree": 2, "disagree": 0, "too_close_to_tell": 4}}, "PBEsol against r²SCAN+rVV10": {"on_each_member's_sign": {"agree": 4, "disagree": 0}, "on_each_pair's_order": {"agree": 2, "disagree": 0, "too_close_to_tell": 4}, "mean_difference": 0.215, "mean_absolute_difference_as_percent_of_the_mean_size": 10.2, "mean_absolute_difference_in_changes_between_members_as_percent_of_their_mean_size": null}, "LDA against r²SCAN+rVV10": {"on_each_member's_sign": {"agree": 4, "disagree": 0}, "on_each_pair's_order": {"agree": 2, "disagree": 0, "too_close_to_tell": 4}, "mean_difference": 0.222, "mean_absolute_difference_as_percent_of_the_mean_size": 10.5, "mean_absolute_difference_in_changes_between_members_as_percent_of_their_mean_size": null}, "RPBE against r²SCAN+rVV10": {"on_each_member's_sign": {"agree": 4, "disagree": 0}, "on_each_pair's_order": {"agree": 2, "disagree": 0, "too_close_to_tell": 4}, "mean_difference": 0.155, "mean_absolute_difference_as_percent_of_the_mean_size": 7.3, "mean_absolute_difference_in_changes_between_members_as_percent_of_their_mean_size": null}, "TASK against r²SCAN+rVV10": {"on_each_member's_sign": {"agree": 4, "disagree": 0}, "on_each_pair's_order": {"agree": 2, "disagree": 0, "too_close_to_tell": 4}, "mean_difference": -0.26, "mean_absolute_difference_as_percent_of_the_mean_size": 12.3, "mean_absolute_difference_in_changes_between_members_as_percent_of_their_mean_size": null}}}]}